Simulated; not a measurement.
{"formula": "Y3MgAg4", "space_group": "P4/mmm", "property": "plasma frequency and Fermi velocity", "method": {"name": "r²SCAN", "program": "The DFT code and BoltzTraP2 26.3.1", "known_error": "In our tests on 28 metals, its plasma frequencies missed the measured ones by 13% in the median and were mostly too high, most of all in the magnets Fe and FeSn, at 1.7 and 2.6 times the measured."}, "notes": ["BoltzTraP2 interpolated the bands from 1810 irreducible k-points. The sums over the Fermi surface are at 300 K, without spin–orbit coupling. The plasma frequency is Drude's, unscreened. All electrons are taken to have one mean free path λ, which isn't calculated. Correlations that make electrons heavier are left out."], "values": {"plasma_frequency_eV": 4.61, "rms_fermi_velocity_1e5_m_per_s": 5.21, "resistivity_times_mean_free_path_1e-16_ohm_m2": 12.7, "lowest_plasma_frequency_eV": 4.57, "highest_plasma_frequency_eV": 4.69, "resistivity_times_mean_free_path_along_best_axis_1e-16_ohm_m2": 12.0, "resistivity_times_mean_free_path_along_worst_axis_1e-16_ohm_m2": 13.1}, "structure": {"cell": {"a": 5.015, "c": 7.177}, "sites": [["Y", "1a", 0, 0, 0], ["Y", "1b", 0, 0, 0.5], ["Y", "1c", 0.5, 0.5, 0], ["Mg", "1d", 0.5, 0.5, 0.5], ["Ag", "4i", 0, 0.5, 0.2581]], "relaxed_in": "r²SCAN", "starting_structure": "a calculated one from the Alexandria database"}, "ground_state": {"method": "r²SCAN", "program": "dft", "energy_above_hull_meV_per_atom": 34, "magnetic_order": "none"}, "notes_on_the_results": {"notes": ["The plasma frequency is 4.57 eV in the ab plane and 4.69 along c, with a root mean square of 4.61. On their own k-mesh, these sums have 0.68 states per eV and atom at the Fermi level.", "The resistivity times λ is 13.1 × 10⁻¹⁶ Ω m² in the ab plane and 12.0 along c, with a harmonic mean of 12.7."]}, "run_times": {"this_property": ["r²SCAN single point with band energies, 2 runs (8 atoms, 256 k-points): 11 s (bands at 50 k-points) and 16 s (bands at 126 k-points) on 4 vCPUs (AMD EPYC).", "r²SCAN single point with band energies, 8 runs (8 atoms, 256 k-points): from 8 s (bands at 275 k-points) to 21 s (bands at 905 k-points) on 16 vCPUs (AMD EPYC), summing to 1.8 min.", "BoltzTraP2, band interpolation and Boltzmann transport, 5 runs (8 atoms, 7 bands): from 5 s (50 irreducible k-points) to 23 s (1,810 irreducible k-points) on 4 vCPUs (Intel Xeon), summing to 50 s.", "Together these used 33 vCPU-minutes."]}}